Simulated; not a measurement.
{"series": "N atoms in place of O in amorphous In–Zn oxide (In:Zn = 5:1)", "what_changes": "the site, named by the metals about the O that was taken out", "about": "These values are gathered from the members' own records, and the series may have further members that aren't given here. A pair of members is compared in the methods that have both. The methods disagree on it if two put it in opposite orders, each by more than any stated margin, and it's otherwise too close to tell if one is within that margin. Signs are counted likewise. A percentage is null where the mean size is within the margin. Agreement between methods doesn't show that they're right.", "quantities": [{"quantity": "the level (+1/−1) from the conduction edge, in eV"}, {"quantity": "the level (+1/0) from the conduction edge, in eV"}, {"quantity": "the level (0/−1) from the conduction edge, in eV"}, {"quantity": "the level (+1/−1) over the valence edge, in eV"}, {"quantity": "the level (+1/0) over the valence edge, in eV"}, {"quantity": "the level (0/−1) over the valence edge, in eV"}, {"quantity": "the correlation energy U, which is the second electron's level less the first's, in eV"}, {"quantity": "the formation energy at charge +1, in eV"}, {"quantity": "the formation energy at charge 0, in eV"}, {"quantity": "the formation energy at charge −1, in eV"}, {"quantity": "the energy of filling the same site's vacancy from ½N₂, from charge 0 to −1, with electrons at the conduction edge, in eV", "methods_and_checks": ["Plane-wave PAW DFT in our DFT code, in periodic amorphous cells of about 72 metal atoms that a learned potential quenched and r²SCAN relaxed. r²SCAN found the structures, and the hybrids are single points there. DD-PBE0 has 1/ε∞ of exact exchange, and HISS is a double range-separated hybrid. Each site is an O that was chosen at random, apart from its cell's others. \"HSE06, relaxed\" is no single point, but has each structure converged again in HSE06. At each charge DFT relaxed starting structures about the site. Where a first round of those gave a form of the wanted sort, with an even number of electrons, a learned potential proposed more. The lowest form of that sort was taken, which needn't be the lowest in the cell. Where hops were searched, it then settled, step by step, into any lower minimum that it reaches with its charge kept, either over less than 0.2 eV or, if that minimum is no hop away, by a way no higher than its lowest hop. The film wasn't annealed about it. At −1 it's the ion N³⁻ at the chosen O's site, or within 2.5 Å of it. At 0 that N has one hole, and at +1 it's bonded to a neighbouring O, wherever the two then lie. A lone N with two holes, or one that is bonded to several O, wasn't searched. A single hole counts as trapped if two atoms have at least 0.45 of its spin in r²SCAN, by Hirshfeld's moments. r²SCAN tends to spread a hole, and to distort the film too little about it. It may find none where a hybrid would, and the hybrids' single points may bind one too weakly. That, or a missed form, would make the correlation energy U too low. A formation energy has the Fermi level at the same method's conduction edge, counts N from ½N₂ and O from ½O₂ at rest, and has Kumagai and Oba's correction for a charge's images. A level (q/q′) is the Fermi level at which those charges' lowest forms tie. Unless they say otherwise, levels are counted from the same method's conduction edge in the perfect cell, with its atoms at rest, so a positive one is in the band. The valence edge is that cell's highest filled level, and a level under it means that the holes would rather be in the band. Two charges' forms may lie at different places, and what is calculated from both then includes the energy of that move. A site that has no such form, as one that traps nothing, has no value. At 30 sites of ten such defects in three compositions, r²SCAN's search was repeated with up to twice the starts and other random shakes. Of their 55 forms, 51 kept their energy within 0.05 eV. The other four differed by 0.3 to 0.5 eV (20 to 35% of r²SCAN's mean gap), two each way, so a search can miss a lower form. In cells four times as large, relaxed again in r²SCAN at the lower cutoff and with no new search, 55 formation energies moved by 0.13 eV, and 39 levels by 0.12 (root mean squares; both about 9% of that gap). Those of charged added O, of two holes and of two trapped electrons moved by up to 0.5. At the same structures, 16 r²SCAN levels differed in VASP by 0.04 eV, and 47 formation energies by 0.08 (root mean squares; 3 and 6% of that gap). From each method's conduction edge, 27 two-electron levels of added O, and of N, F or Cl in an O's place, lay on average 0.60 eV higher in r²SCAN than in the RPA with G₀W₀'s edge, and 0.42 higher in HSE06 (20 and 14% of G₀W₀'s gap). DD-PBE0's and HISS's differed from the RPA's by 2 and 4% of it (root mean squares). No energy or level of this defect in an amorphous film was compared with a measurement, so those and their trends with composition are unchecked. In crystals, the enthalpies of making Zn₃N₂, GaN and InN from their metals' oxides and N₂, with O₂ given off, were compared with measured ones, at 298 K and with r²SCAN's harmonic modes. HSE06's were 8% too low (0.39 eV for each N; a root mean square), which misses our bar of 0.2 eV, DD-PBE0's 8%, r²SCAN's 6% and HISS's 3%. HSE06's changes between metals were off by 22% of the measured changes, within our bar of 50%. In crystalline ZnO, the (0/−1) level's depth under the conduction edge was compared with a measured optical threshold. HSE06's was 45% too shallow (0.95 eV), which misses our bar of 0.3 eV, r²SCAN's 72%, DD-PBE0's 30% and HISS's 27%, though a threshold can overstate a level's depth. There HSE06 puts most of the neutral form's hole on N, as is observed. The level's change between oxides is unchecked. HSE06's gap of amorphous InGaZnO₄ is 21% under measured ones, and DD-PBE0's and HISS's are 8 to 9% over."], "members": [{"member": "cell 1, site 137 (In3)", "note": "The bare vacancy is shallow in r²SCAN.", "r²SCAN": 1.41, "DD-PBE0": 1.17, "HISS": 0.93}, {"member": "cell 2, site 88 (InZn2)", "r²SCAN": 2.69, "HSE06": 2.74, "DD-PBE0": 2.47, "HISS": 2.28, "HSE06, relaxed": 2.7}, {"member": "cell 3, site 139 (In3Zn)", "note": "The bare vacancy is shallow in r²SCAN.", "HSE06": 0.51, "DD-PBE0": 0.21, "HISS": -0.47, "HSE06, relaxed": 0.49}, {"member": "cell 3, site 164 (In2Zn)", "r²SCAN": 1.21, "HSE06": 1.31, "DD-PBE0": 1.02, "HSE06, relaxed": 1.25}, {"member": "cell 4, site 123 (In4)", "note": "The bare vacancy is shallow in r²SCAN.", "r²SCAN": 1.08, "HSE06": 0.95, "DD-PBE0": 0.67, "HISS": 0.08, "HSE06, relaxed": 0.92}, {"member": "cell 4, site 76 (In3)", "r²SCAN": 1.16, "HSE06": 1.24, "DD-PBE0": 0.96, "HSE06, relaxed": 1.18}, {"member": "cell 5, site 113 (In3)", "note": "Its defect led to a lower form of the cell. The bare vacancy is shallow in r²SCAN.", "r²SCAN": 1.83, "HSE06": 1.88, "DD-PBE0": 1.59, "HISS": 1.33, "HSE06, relaxed": 1.84}, {"member": "cell 5, site 143 (In2Zn2)", "note": "The bare vacancy is shallow in r²SCAN.", "r²SCAN": 0.48, "HSE06": 0.38, "HISS": -0.5, "HSE06, relaxed": 0.35}, {"member": "cell 6, site 100 (In2Zn)", "note": "The bare vacancy is shallow in r²SCAN.", "r²SCAN": 0.59, "HSE06": 0.43, "DD-PBE0": 0.16, "HISS": -0.4, "HSE06, relaxed": 0.39}, {"member": "cell 6, site 158 (InZn2)", "DD-PBE0": 1.52, "HISS": 1.15, "HSE06, relaxed": 1.71}]}, {"quantity": "the energy of filling the same site's vacancy from ½N₂, from charge +2 to −1, with electrons at the conduction edge, in eV", "methods_and_checks": ["Plane-wave PAW DFT in our DFT code, in periodic amorphous cells of about 72 metal atoms that a learned potential quenched and r²SCAN relaxed. r²SCAN found the structures, and the hybrids are single points there. DD-PBE0 has 1/ε∞ of exact exchange, and HISS is a double range-separated hybrid. Each site is an O that was chosen at random, apart from its cell's others. \"HSE06, relaxed\" is no single point, but has each structure converged again in HSE06. At each charge DFT relaxed starting structures about the site. Where a first round of those gave a form of the wanted sort, with an even number of electrons, a learned potential proposed more. The lowest form of that sort was taken, which needn't be the lowest in the cell. Where hops were searched, it then settled, step by step, into any lower minimum that it reaches with its charge kept, either over less than 0.2 eV or, if that minimum is no hop away, by a way no higher than its lowest hop. The film wasn't annealed about it. At −1 it's the ion N³⁻ at the chosen O's site, or within 2.5 Å of it. At 0 that N has one hole, and at +1 it's bonded to a neighbouring O, wherever the two then lie. A lone N with two holes, or one that is bonded to several O, wasn't searched. A single hole counts as trapped if two atoms have at least 0.45 of its spin in r²SCAN, by Hirshfeld's moments. r²SCAN tends to spread a hole, and to distort the film too little about it. It may find none where a hybrid would, and the hybrids' single points may bind one too weakly. That, or a missed form, would make the correlation energy U too low. A formation energy has the Fermi level at the same method's conduction edge, counts N from ½N₂ and O from ½O₂ at rest, and has Kumagai and Oba's correction for a charge's images. A level (q/q′) is the Fermi level at which those charges' lowest forms tie. Unless they say otherwise, levels are counted from the same method's conduction edge in the perfect cell, with its atoms at rest, so a positive one is in the band. The valence edge is that cell's highest filled level, and a level under it means that the holes would rather be in the band. Two charges' forms may lie at different places, and what is calculated from both then includes the energy of that move. A site that has no such form, as one that traps nothing, has no value. At 30 sites of ten such defects in three compositions, r²SCAN's search was repeated with up to twice the starts and other random shakes. Of their 55 forms, 51 kept their energy within 0.05 eV. The other four differed by 0.3 to 0.5 eV (20 to 35% of r²SCAN's mean gap), two each way, so a search can miss a lower form. In cells four times as large, relaxed again in r²SCAN at the lower cutoff and with no new search, 55 formation energies moved by 0.13 eV, and 39 levels by 0.12 (root mean squares; both about 9% of that gap). Those of charged added O, of two holes and of two trapped electrons moved by up to 0.5. At the same structures, 16 r²SCAN levels differed in VASP by 0.04 eV, and 47 formation energies by 0.08 (root mean squares; 3 and 6% of that gap). From each method's conduction edge, 27 two-electron levels of added O, and of N, F or Cl in an O's place, lay on average 0.60 eV higher in r²SCAN than in the RPA with G₀W₀'s edge, and 0.42 higher in HSE06 (20 and 14% of G₀W₀'s gap). DD-PBE0's and HISS's differed from the RPA's by 2 and 4% of it (root mean squares). No energy or level of this defect in an amorphous film was compared with a measurement, so those and their trends with composition are unchecked. In crystals, the enthalpies of making Zn₃N₂, GaN and InN from their metals' oxides and N₂, with O₂ given off, were compared with measured ones, at 298 K and with r²SCAN's harmonic modes. HSE06's were 8% too low (0.39 eV for each N; a root mean square), which misses our bar of 0.2 eV, DD-PBE0's 8%, r²SCAN's 6% and HISS's 3%. HSE06's changes between metals were off by 22% of the measured changes, within our bar of 50%. In crystalline ZnO, the (0/−1) level's depth under the conduction edge was compared with a measured optical threshold. HSE06's was 45% too shallow (0.95 eV), which misses our bar of 0.3 eV, r²SCAN's 72%, DD-PBE0's 30% and HISS's 27%, though a threshold can overstate a level's depth. There HSE06 puts most of the neutral form's hole on N, as is observed. The level's change between oxides is unchecked. HSE06's gap of amorphous InGaZnO₄ is 21% under measured ones, and DD-PBE0's and HISS's are 8 to 9% over."], "members": [{"member": "cell 1, site 151 (In4Zn)", "r²SCAN": 1.99, "HSE06": 1.76, "DD-PBE0": 0.91, "HISS": 0.58, "HSE06, relaxed": 1.63}, {"member": "cell 2, site 88 (InZn2)", "r²SCAN": 2.28, "HSE06": 2.12, "DD-PBE0": 1.28, "HISS": 1.08, "HSE06, relaxed": 2.02}, {"member": "cell 3, site 139 (In3Zn)", "r²SCAN": 2.62, "HSE06": 2.25, "DD-PBE0": 1.41, "HISS": 0.91, "HSE06, relaxed": 2.12}, {"member": "cell 3, site 164 (In2Zn)", "r²SCAN": 2.97, "HSE06": 2.75, "HISS": 1.63, "HSE06, relaxed": 2.66}, {"member": "cell 4, site 123 (In4)", "r²SCAN": 2.16, "HSE06": 1.77, "DD-PBE0": 0.94, "HSE06, relaxed": 1.65}, {"member": "cell 4, site 76 (In3)", "r²SCAN": 2.2, "DD-PBE0": 0.97, "HISS": 0.38, "HSE06, relaxed": 1.68}, {"member": "cell 5, site 113 (In3)", "note": "Its defect led to a lower form of the cell.", "r²SCAN": 2.38, "HSE06": 2.06, "DD-PBE0": 1.22, "HISS": 0.88, "HSE06, relaxed": 1.96}, {"member": "cell 5, site 143 (In2Zn2)", "r²SCAN": 2.0, "HSE06": 1.66, "HISS": 0.29, "HSE06, relaxed": 1.57}, {"member": "cell 6, site 100 (In2Zn)", "r²SCAN": 3.63, "HSE06": 3.44, "DD-PBE0": 2.6, "HISS": 2.39, "HSE06, relaxed": 3.31}, {"member": "cell 6, site 158 (InZn2)", "r²SCAN": 2.43, "HSE06": 2.17, "DD-PBE0": 1.34, "HISS": 0.91, "HSE06, relaxed": 2.02}]}]}